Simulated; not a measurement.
{"formula": "TbSF", "space_group": "P4/nmm", "property": "point defect", "of": {"defect": "V on Tb's site"}, "method": {"name": "DD-RSH-CAM supercell at one k-point, with the atoms held where r²SCAN left them after a search in PBEsol, and corrected for its size", "program": "Our DFT code for the hybrid's energies, with VASP 6.6.1 for the search and the defect's orbitals, our DFT code for the band gap and the permittivities, our DFT code for the step to the valence-band top, and pydefect 0.10.1 for the correction", "known_error": "Only four levels of V to Ni in semiconductors were checked, which were 0.5 eV from measured ones on average and up to 1.2. Any check of this hybrid's levels against measurement, here or in the notes, used r²SCAN's step from the supercell's highest filled level to the valence-band top. None was repeated with the hybrid's own step, which is used here. That step is calculated in our DFT code. Those checks against measurement, and any on this hybrid's levels in the notes, took its energies from VASP, and weren't repeated with our DFT code's, which are used here."}, "notes": ["Charges from +2 to −2 were calculated, in a supercell of 48 atoms whose images lie 10.2 Å apart. There, at one mean-value k-point, away from Γ, VASP relaxed 27 defect structures with PBEsol, and then, with r²SCAN, the best at each charge that the defect held. A relaxation stops, often at its first step in the second functional, once it is predicted to gain under 4 meV more in the first or 8 meV in the second, and that gain is counted. One that runs out of steps may have up to 50 meV left. The size correction (after Kumagai and Oba) uses a static permittivity of 13.9 to 15.7 by axis.", "Where V has a partly filled d or f shell, its levels are less sure, since its structures and spins come from semilocal functionals, and a hybrid too can misplace such a shell.", "Only the nearest neighbours are listed, so longer bonds may be left out.", "In our tests on seven alkali halides, DD-RSH-CAM's gap was within 0.45 eV of the measured one in five, and 0.8 and 1.3 eV too wide in the two fluorides. So this gap may be too wide, and levels may lie nearer one edge or both than is given.", "The remaining notes are on the crystal's structure and ground state.", "Tb is calculated as trivalent, with its 4f electrons held in the core, so their moment and levels are left out. Its PAW file is pslibrary's, regenerated with an added f projector that was set by agreement with VASP.", "Tb's filled 4f level can really lie above the anions' bands, and narrow the gap greatly.", "The gap in r²SCAN is typically 20 to 30% too narrow, by our tests."], "values": {"host_band_gap_eV": 2.64, "stable_charges": [0, -1], "transition_levels": [{"charges": "0/-1", "above_valence_band_eV": 1.37, "below_conduction_band_eV": 1.26}]}, "structure": {"origin_choice": 2, "cell": {"a": 3.791, "c": 6.813}, "sites": [["Tb", "2c", 0.25, 0.25, 0.2265], ["S", "2c", 0.25, 0.25, 0.6459], ["F", "2a", 0.75, 0.25, 0]], "relaxed_in": "r²SCAN", "starting_structure": "a measured one from the Crystallography Open Database"}, "ground_state": {"method": "r²SCAN", "program": "our DFT code", "energy_above_hull_meV_per_atom": 0, "magnetic_order_without_4f_moments": "none"}, "notes_on_the_results": {"notes": ["VASP then ran DD-RSH-CAM on five of the defect's structures and on the perfect cell, with the atoms held. Those are the states that were stable in r²SCAN or might become so, with any other spin that lay lowest in PBEsol but that neither of the two could hold, and the hybrid hasn't tested any other charge. The valence-band top is the perfect cell's highest level, moved by DD-RSH-CAM's own step from its k-point to the true top, and the gap of 2.6 eV is DD-RSH-CAM's by our DFT code. The 4f electrons of Tb are held in the core, so any band edge, level or trapping that they would bring is left out. The step from the perfect cell's highest filled level to the valence-band top is 0.31 eV, by two DD-RSH-CAM runs in our DFT code on r²SCAN's structures: the perfect supercell at its one k-point, and the crystal's own cell on a k-mesh. Having only one k-point shifts that level, usually downwards through the exact exchange, and counting the step from it cancels that error. DD-RSH-CAM's share of exact exchange falls from 100% at short range to 19% at long range, which is the inverse of the crystal's electronic permittivity, and is half way between at 0.3 Å. Our DFT code then ran each of VASP's DD-RSH-CAM supercells again, with its own PAW files, starting from VASP's spins, and sought no other spin. The hybrid's energies and forces, the potentials for its size corrections and the perfect cell's levels are all our DFT code's. VASP's runs give only the shapes and heights of the defect's orbitals, which decide whether a state counts, and the atoms' shares of the spin.", "As the Fermi level rises through the gap, the defect's charge goes from 0 to −1. (0/−1) lies 1.37 eV above the valence-band top and 1.26 eV below the conduction-band bottom. No positive state was found to be stable in the gap (though the crossing (+1/0) lies only 0.13 eV inside the valence band).", "Counting from the valence-band top, the study from r²SCAN's energies, in HSE06's gap of 2.2 eV, has (+2/+1) at 0.11 eV; (+1/0) at 0.54 eV; (0/−1) at 1.42 eV. That puts (+2/+1) 2.06 eV, (+1/0) 1.63 eV and (0/−1) 0.75 eV below HSE06's conduction-band bottom. That study's figures are by VASP.", "At a charge of 0, with two unpaired electrons and 93% of the atoms' spin on one V, it has 5 S at 2.33 to 2.52 Å, where Tb had 4 F at 2.44 Å and 5 S at 2.82 to 2.86 Å (of which 4 F are now 3.10 Å away), and lies 0.7 Å off the site. At a charge of −1, with three unpaired electrons and 96% of the atoms' spin on one V, it has 5 S at 2.40 to 2.64 Å, where Tb had 4 F at 2.44 Å and 5 S at 2.82 to 2.86 Å (of which 4 F are now 3.05 Å away), and lies 0.6 Å off the site.", "In DD-RSH-CAM some of the charge is in a band at a charge of −2, so that state is left out."]}, "run_times": {"this_property": ["Our DFT code, r²SCAN DFPT permittivity and Born charges with their ground state (6 atoms, 150 k-points, 600-point k-mesh for the field's response in a reduced basis, 1,568-point k-mesh for the sum of the electric susceptibility): 73 s on 4 vCPUs (AMD EPYC).", "Our DFT code, RPA@r²SCAN dielectric matrix at one q-point with its ground state (6 atoms, 4 k-points, 879 empty bands, 150 eV screening cutoff): 7 s on 4 vCPUs (AMD EPYC).", "Our DFT code, DD-RSH-CAM single point (6 atoms, 108 k-points): 20 s on 16 vCPUs (Intel Xeon).", "Our DFT code, r²SCAN single point (6 atoms, 100 k-points): 4 s on 4 vCPUs (AMD EPYC).", "Our DFT code, HSE06 single point (6 atoms, 108 k-points): 9 s on 16 vCPUs (AMD EPYC).", "Our DFT code, r²SCAN single point with band energies (6 atoms, 216 k-points, bands at 4 k-points): 4 s on 4 vCPUs (AMD EPYC).", "Our DFT code, r²SCAN DFPT Γ-point phonons, permittivity and Born charges with their ground state (6 atoms, 150 k-points, 600-point k-mesh for the field's response in a reduced basis, 1,568-point k-mesh for the sum of the electric susceptibility): 98 s on 4 vCPUs (AMD EPYC).", "pydefect, finite-size charge corrections, 33 runs: 2 to 3 s each on 4 vCPUs, summing to 85 s.", "Our DFT code, DD-RSH-CAM single point of the perfect supercell for the step to the valence-band top (48 atoms, 1 k-point): 48 s on 16 vCPUs (Intel Xeon).", "Our DFT code, DD-RSH-CAM single point with band edges for the step to the valence-band top (6 atoms, 196 k-points): 38 s on 16 vCPUs (Intel Xeon).", "Our DFT code, DD-RSH-CAM single point of a supercell, 6 runs (48 atoms, 1 k-point): from 4.6 min to 25 min (spin-polarised) on 4 vCPUs (Intel Xeon), summing to 71 min.", "Its runs, timed or not, include those on the perfect crystal, and the semilocal search for the defect's structures."]}}